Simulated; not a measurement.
{"formula": "FeCoGe4", "space_group": "Cmmm", "property": "electric field gradients and quadrupole couplings", "method": {"name": "r²SCAN", "program": "dft", "known_error": "In our tests on 74 crystals, none a known magnet or with a U, 83 quadrupole couplings lay typically 10% from the measured ones, but small ones can be far off, and in four salts with nearly degenerate d orbitals Fe's Mössbauer splittings were mostly 1.6 to 3 times too large."}, "notes": ["The gradients are for atoms at rest. Vzz is the tensor's principal value of largest size. A coupling is the size of eQVzz/h, for the isotope's tabulated quadrupole moment Q (Stone, IAEA, INDC(NDS)-0833, 2021). A site's number counts its element's sites in the structure's order.", "The gradients are those of the magnetic state, whose order, uneven filling of the orbitals or slight distortion can give a site a gradient or an asymmetry that the structure's symmetry forbids. Where it makes a site's atoms differ, the largest is given. An NQR line leaves out the hyperfine field of that order, which would split it.", "The remaining notes are on the crystal's structure and ground state.", "r²SCAN puts the magnetic metals Cr, Fe and Co too low in energy beside many of their compounds, so one that has been made can seem unstable, most of all where that element is among its competing phases.", "r²SCAN can give a metal moments that are too large, or that the real one lacks, and can choose the wrong order."], "caution": "Some of these results are doubtful; see the notes after them.", "values": {"sites": {"Fe": {"Vzz_1e21_V_per_m2": 0.86, "asymmetry": 0.19}, "Co": {"Vzz_1e21_V_per_m2": 5.38, "asymmetry": 0.09, "Vzz_axis": "along c", "isotope": "59Co", "quadrupole_coupling_size_MHz": 54.6, "highest_NQR_line_MHz": 11.7}, "Ge1": {"Vzz_1e21_V_per_m2": -25.0, "asymmetry": 0.88, "isotope": "73Ge", "quadrupole_coupling_size_MHz": 119, "highest_NQR_line_MHz": 18.5}, "Ge2": {"Vzz_1e21_V_per_m2": 24.7, "asymmetry": 0.94, "isotope": "73Ge", "quadrupole_coupling_size_MHz": 117, "highest_NQR_line_MHz": 18.1}}}, "structure": {"cell": {"a": 8.13, "b": 8.111, "c": 3.019}, "sites": [["Fe", "2a", 0, 0, 0], ["Co", "2c", 0.5, 0, 0.5], ["Ge", "4g", 0.2818, 0, 0], ["Ge", "4j", 0, 0.2167, 0.5]], "relaxed_in": "r²SCAN", "starting_structure": "a calculated one from the Alexandria database"}, "ground_state": {"method": "r²SCAN", "program": "dft", "energy_above_hull_meV_per_atom": 191, "magnetic_order": "ferromagnetic"}, "notes_on_the_results": {"notes": ["By Löwdin's projections, Co's d orbitals hold 7.97 electrons, and dxy + dx²−y² − (dxz + dyz)/2 − dz² is 0.00, with z along the axis of Vzz. These counts move charge from anions to cations, so they compare only between sites with like neighbours, and to about 0.03 electron. A positive imbalance makes Vzz more positive, but uneven p orbitals, which aren't counted, often outweigh it.", "At Fe, Ge1 and Ge2, a coarser mesh of k-points may change the gradient by up to a quarter, or by 0.04 × 10²¹ V/m² where it is small.", "Where the asymmetry is near 1, Vzz's sign and axis say little."]}, "run_times": {"this_property": ["r²SCAN single point with electric field gradients, 2 runs (6 atoms, spin-polarised): 45 s (1,872 k-points) and 1.7 min (3,724 k-points) on 16 vCPUs (AMD EPYC).", "r²SCAN single point (6 atoms, 864 k-points, spin-polarised): 2.4 min on 4 vCPUs (AMD EPYC).", "Together these used 48 vCPU-minutes."]}}